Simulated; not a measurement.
{"formula": "LiIrAg2H6", "space_group": "P-3m1", "property": "effective masses", "method": {"name": "r²SCAN without spin–orbit coupling or phonons, as the bare bands' conductivity masses, averaged over each edge's carriers at 300 K", "program": "The DFT code and BoltzTraP2 26.3.1", "known_error": "In our tests against HSE06 with spin–orbit coupling, r²SCAN's mean masses were 8% off for the electrons of 12 semiconductors and 13% off for the holes of nine, which were mostly too light."}, "notes": ["A carrier's mass is the harmonic mean over directions.", "The distance to the next band is the least at one k-point, among the states within 0.1 eV of the edge.", "Spin–orbit coupling splits a degenerate valence top, and can make the holes' density-of-states mass lighter.", "The remaining notes are on the crystal's structure and ground state.", "The gap in r²SCAN is typically 20 to 30% too narrow, by our tests."], "structure": {"cell": {"a": 5.196, "c": 5.23}, "sites": [["Li", "1a", 0, 0, 0], ["Ir", "1b", 0, 0, 0.5], ["Ag", "2d", "1/3", "2/3", 0.4626], ["H", "6i", 0.1423, 0.8577, 0.2918]], "relaxed_in": "r²SCAN", "starting_structure": "a calculated one from the Alexandria database"}, "values": {"electron_mass_mₑ": 0.52, "electron_masses_by_direction_mₑ": {"in the ab plane": 0.51, "along c": 0.55}, "electron_density_of_states_mass_mₑ": 1.1, "effective_density_of_conduction_states_at_300_K_per_cm3": 2.9e+19, "conduction_bottom_at": "L", "distance_to_the_next_conduction_band_eV": 1.29, "hole_mass_mₑ": 0.75, "hole_masses_by_direction_mₑ": {"in the ab plane": 0.6, "along c": 1.5}, "hole_density_of_states_mass_mₑ": 1.3, "effective_density_of_valence_states_at_300_K_per_cm3": 3.5e+19, "valence_top_at": "A", "distance_to_the_next_valence_band_eV": 0.0}, "ground_state": {"method": "r²SCAN", "program": "dft", "energy_above_hull_meV_per_atom": 74, "magnetic_order": "none"}, "notes_on_the_results": {"notes": ["Two bands meet at the valence top, to within 5 meV."]}, "run_times": {"this_property": ["r²SCAN single point with band energies (10 atoms, 5×5×5 k-mesh, bands at 62 k-points): 8 s on 4 vCPUs (Intel Xeon).", "r²SCAN single point with band energies, 4 runs (10 atoms, 5×5×5 k-mesh): from 4 s (bands at 181 k-points) to 27 s (bands at 320 k-points) on 16 vCPUs (Intel Xeon), summing to 44 s.", "BoltzTraP2, band interpolation and Boltzmann transport (10 atoms, 3 bands, 453 irreducible k-points): 5 s on 4 vCPUs (AMD EPYC).", "Together these used 13 vCPU-minutes."]}}